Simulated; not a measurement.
{"formula": "Na3Li(CO3)2", "space_group": "C2/m", "property": "refractive index and optical absorption", "method": {"name": "r²SCAN by independent particles, moved to HSE06's gap, without excitons, local fields, phonons or spin–orbit coupling", "program": "dft", "known_error": "In our tests on 54 crystals with direct gaps over 1.2 eV, it missed the refractive index measured below the gap by 3% on average, while Abbe numbers were about a quarter too high, and absorption near the edge was often only half the measured."}, "notes": ["Local fields, which are strong in a molecule or a molecular ion, would lower the index most along its bonds, and can halve the birefringence, though they hardly changed a carbonate's.", "The onsets share the error of HSE06's gap. In our tests on 19 crystals other than halides to which it gave over 6 eV, HSE06 missed the measured gap, mostly an edge of absorption, by 0.65 eV on average, and was usually too narrow.", "The remaining notes are on the crystal's structure and ground state.", "The gap in r²SCAN is typically 20 to 30% too narrow, by our tests."], "values": {"refractive_index_at_long_wavelengths": 1.55, "electronic_permittivity": 2.39, "refractive_index_at_589_nm": 1.56, "refractive_index_at_589_nm_by_polarisation": {"at 34° from c": 1.45, "along b": 1.61, "at 22° from a": 1.62}, "birefringence_at_long_wavelengths": 0.162, "birefringence_at_589_nm": 0.17, "abbe_number": 65, "onset_of_direct_absorption_at_1_per_μm_eV": 7.23, "onset_above_band_gap_eV": 0.94, "onset_of_direct_absorption_at_10_per_μm_eV": 8.27, "direct_absorption_at_589_nm_per_μm": 0, "efficiency_of_an_ideal_solar_cell_0.5_μm_thick_by_direct_absorption_percent": 0.0}, "structure": {"cell": {"a": 8.7, "b": 5.09, "c": 5.774, "beta": 102.32}, "sites": [["Na", "2a", 0, 0, 0], ["Na", "4i", 0.333, 0, 0.2664], ["Li", "2c", 0, 0, 0.5], ["C", "4i", 0.3358, 0, 0.7341], ["O", "4i", 0.2075, 0, 0.8113], ["O", "8j", 0.0998, 0.2814, 0.3057]], "relaxed_in": "r²SCAN", "starting_structure": "a calculated one, made by putting other elements into a structure from the Materials Project or the Crystallography Open Database and relaxing it with the learned potential PET-OMat"}, "ground_state": {"method": "r²SCAN", "program": "dft", "energy_above_hull_meV_per_atom": 19, "magnetic_order": "none"}, "notes_on_the_results": {"notes": ["Every transition is moved up by 1.19 eV, which makes the least direct gap 6.33 eV, as in HSE06. The band gap in HSE06 is 6.29 eV, and without phonons nothing is absorbed between the two.", "The transition across r²SCAN's least direct gap, at Γ, is forbidden or nearly so: its Kane energy 2|p|²/m is under 0.01 eV. The first transition at that point whose mean Kane energy is 1 eV or more lies 1.52 eV higher.", "Direct absorption that is under 1 per μm, but can still matter in a thick piece, begins at the least direct gap of 6.33 eV.", "Some polarisation reaches 1 per μm at 6.80 eV, and at 7.69 eV all of them do, a spread of 0.90 eV. The first polarisation lies along b and the last at 33° from c, 90° apart. In between, the strongest absorption falls back to 0.82 per μm, at 6.95 eV.", "Up to 13 eV, the mean ε₂, smoothed by 0.1 eV, has a peak of 5.6 at 9.1 eV."]}, "run_times": {"this_property": ["HSE06 single point with band energies (12 atoms, 48 k-points, bands at 3 k-points): 12 s on 16 vCPUs (Intel Xeon).", "r²SCAN single point with independent-particle optics (12 atoms, 144 k-points, 36-point k-mesh for the optics, 68 bands, k·p interpolation between the k-points): 22 s on 4 vCPUs (AMD EPYC).", "r²SCAN single point with independent-particle optics (12 atoms, 144 k-points, 1 k-point for the optics, 21 empty bands): 6 s on 4 vCPUs (AMD EPYC).", "Together these used 5.1 vCPU-minutes."]}}